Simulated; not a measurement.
{"material": "Pd₃Pb on Si(001)", "family": "metallic compounds on silicon and germanium", "design": {"semiconductor": "Si", "face": "(001)", "contact": "Pd3Pb"}, "name": "Pd₃Pb on Si(001)", "semiconductor": "Si", "semiconductor_face": "(001)", "contact": "Pd3Pb", "contact_structure": "relaxed from COD 1538795", "contact_space_group": "Pm-3m", "spin": "none, so any magnetic order is left out", "terminating_element": null, "segregated_element": null, "method": "Periodic cells of alternating semiconductor and contact, each with two interfaces and its own orientation of the contact, which takes the strain. The learned potential PET-MAD chose each cell's endings and arrangement. Our DFT code then relaxed all but the semiconductor's middle in r²SCAN (PAW, 480 eV). A barrier joins r²SCAN's Fermi level to the bulk's HSE06 band edges through the electrostatic potential in that middle, with spin–orbit coupling in the valence edge. It and the interface energy are means of the cell's two interfaces. The interface energy is against the bulk semiconductor and the strained contact, whose strain energy is the learned potential's, at the chemical potentials given, which are in the middle of any range that is left free, and against the pure element for any added atoms. That with no reservoir has each cell at the potentials that favour it least, of those that the two crystals allow. A relaxation has settled once its forces are under 0.12 eV/Å and the next step promises under 0.03 eV, or once they are under 0.35 eV/Å and two steps have gained under 0.03 eV.", "check_against_measurements": {"summary": "This method failed its comparison with measurements on such contacts. Against published barriers of 12 compound contacts on Si and Ge, half of them sputtered nitrides and most with one reading, it was 0.30 eV off (root mean square). The difference between two contacts was 0.36 eV off, which is worse than the 0.26 eV of predicting none, and had the right sign in only 7 of 18 pairs that differ by 0.2 eV or more. Three of the nitrides, including the worst miss, had an amorphous layer at the interface, which the calculation lacks, but it fails without them too. SiGe and interface energies are unchecked. So these values are this method's, and aren't known to be a real contact's.", "properties": {}}, "notes": ["every interface is clean and at 0 K; the search lets the outer 3 to 4 Å of each crystal mix, which for a reactive metal can take up most or all of the contact, as that may be only 11 Å thick", "the search is short and can miss the lowest arrangement, and the barriers have no image lowering or band bending", "the k-mesh is shifted to leave out the zone's centre, so states at a band's very edge aren't sampled; a negative barrier means that the Fermi level lies in the band, and its size is rough", "VASP supplied the band edges' small steps from the k-mesh to the true extrema, and the spin–orbit shift"], "caution": "Some of these results are doubtful; see the notes after them.", "electron_barrier_eV": 0.6, "hole_barrier_eV": 0.52, "hse06_band_gap_eV": 1.12, "interface_energy_J_per_m2": -0.64, "interface_energy_with_no_reservoir_J_per_m2": -0.35, "values_are": "means over the cells", "cells_without_a_result": 0, "barrier_standard_error_eV": 0.07, "barrier_standard_error_is": "from the 0.14 eV by which such a contact's cells usually scatter", "chemical_potentials_against_the_elements_eV": {"Si": 0.0, "Pd": -0.22, "Pb": -0.65}, "cells": [{"contact_face": "(110)", "contact_strains_percent": [0.2, -5.5], "area_angstrom2": 88.8, "formula": "Pb16Pd60Si104", "electron_barrier_eV": 0.54, "hole_barrier_eV": 0.58, "interface_energy_J_per_m2": -0.39, "depth_of_the_deepest_atom_whose_bonding_differs_from_the_bulks_angstrom": 4.0, "k_mesh": [4, 2, 1], "largest_force_eV_per_angstrom": 0.112, "relaxation_settled": true, "thickest_mixed_layer_angstrom": 4.3, "contact_atoms": 76, "contact_atoms_over_3.6_angstrom_from_the_semiconductors": 29, "structure_from_the_learned_potential": {"lattice_angstrom": [[7.693, 0.0, 0.0], [0.0, 11.539, 0.0], [3.026, -0.486, 36.952]], "species": ["Pd", "Pd", "Pd", "Pd", "Pd", "Pd", "Pd", "Pd", "Pb", "Pd", "Pb", "Pb", "Pb", "Pd", "Pd", "Pd", "Si", "Si", "Si", "Pd", "Pd", "Si", "Pd", "Pd", "Pd", "Pd", "Pd", "Pd", "Pd", "Si", "Si", "Si", "Si", "Si", "Si", "Pd", "Si", "Si", "Si", "Si", "Si", "Si", "Si", "Si", "Si", "Si", "Si", "Si", "Si", "Si", "Si", "Si", "Si", "Si", "Si", "Si", "Si", "Si", "Si", "Si", "Si", "Si", "Si", "Si", "Si", "Si", "Si", "Si", "Si", "Si", "Si", "Si", "Si", "Si", "Si", "Si", "Si", "Si", "Si", "Si", "Si", "Si", "Si", "Si", "Si", "Si", "Si", "Si", "Si", "Si", "Si", "Si", "Si", "Si", "Si", "Si", "Si", "Si", "Si", "Si", "Si", "Si", "Si", "Si", "Si", "Si", "Si", "Si", "Si", "Si", "Si", "Si", "Si", "Si", "Si", "Si", "Si", "Si", "Si", "Si", "Pd", "Si", "Si", "Si", "Pd", "Si", "Si", "Pd", "Pd", "Pd", "Pd", "Si", "Pd", "Pd", "Pd", "Pd", "Pd", "Si", "Pd", "Pd", "Si", "Si", "Pd", "Si", "Pb", "Pb", "Pb", "Pb", "Pd", "Pd", "Pd", "Pd", "Pd", "Pd", "Pd", "Pd", "Pb", "Pb", "Pb", "Pb", "Pd", "Pd", "Pd", "Pd", "Pd", "Pd", "Pd", "Pd", "Pd", "Pd", "Pd", "Pd", "Pb", "Pb", "Pb", "Pb", "Pd", "Pd", "Pd", "Pd"], "cartesian_positions_angstrom": [[4.012, 9.165, -15.641], [4.011, 0.458, -15.666], [3.974, 6.269, -15.644], [4.025, 3.446, -15.657], [0.258, 0.477, -15.354], [0.301, 6.352, -15.24], [0.187, 9.105, -15.133], [0.35, 3.354, -15.146], [5.87, 4.987, -14.106], [5.809, 1.912, -14.091], [5.825, 10.619, -13.984], [2.241, 10.613, -13.964], [2.271, 4.854, -13.831], [2.473, 7.683, -13.719], [5.513, 7.741, -13.736], [2.752, 1.973, -13.655], [0.4, 1.702, -13.283], [0.134, 7.755, -12.951], [4.665, 2.525, -12.203], [7.022, 3.564, -12.095], [3.91, 11.535, -11.824], [3.98, 7.69, -11.837], [6.23, 9.34, -11.558], [1.724, 9.29, -11.566], [1.527, 6.325, -11.394], [6.245, 6.377, -11.395], [6.478, 0.848, -11.426], [2.907, 3.722, -11.294], [1.478, 1.09, -11.184], [3.89, 5.689, -10.433], [3.957, 9.654, -10.377], [0.147, 10.613, -10.37], [3.803, 1.7, -10.105], [7.697, 4.96, -10.098], [7.616, 2.511, -9.954], [0.107, 8.111, -9.481], [1.997, 9.68, -8.948], [5.874, 9.638, -8.948], [1.981, 5.787, -8.935], [5.747, 5.751, -8.916], [5.706, 1.916, -8.74], [1.887, 1.953, -8.741], [5.817, 7.694, -7.56], [1.885, 7.718, -7.554], [5.714, 3.878, -7.452], [5.81, 11.496, -7.477], [1.931, 11.526, -7.463], [1.963, 3.917, -7.464], [3.87, -0.012, -6.122], [3.837, 3.861, -6.075], [3.85, 7.7, -6.173], [0.016, -0.016, -6.105], [-0.004, 3.861, -6.139], [0.004, 7.689, -6.123], [3.846, 1.923, -4.76], [3.846, 5.77, -4.76], [3.846, 9.616, -4.76], [0.0, 1.923, -4.76], [0.0, 5.77, -4.76], [0.0, 9.616, -4.76], [5.77, 9.616, -3.4], [5.77, 1.923, -3.4], [5.77, 5.77, -3.4], [1.923, 9.616, -3.4], [1.923, 1.923, -3.4], [1.923, 5.77, -3.4], [5.77, 11.539, -2.04], [5.77, 3.846, -2.04], [5.77, 7.693, -2.04], [1.923, 11.539, -2.04], [1.923, 3.846, -2.04], [1.923, 7.693, -2.04], [0.0, 7.693, -0.68], [0.0, 0.0, -0.68], [0.0, 3.846, -0.68], [3.846, 7.693, -0.68], [3.846, 0.0, -0.68], [3.846, 3.846, -0.68], [0.0, 9.616, 0.68], [0.0, 1.923, 0.68], [0.0, 5.77, 0.68], [3.846, 9.616, 0.68], [3.846, 1.923, 0.68], [3.846, 5.77, 0.68], [1.923, 5.77, 2.04], [1.923, 9.616, 2.04], [1.923, 1.923, 2.04], [5.77, 5.77, 2.04], [5.77, 9.616, 2.04], [5.77, 1.923, 2.04], [1.923, 7.693, 3.4], [1.923, 11.539, 3.4], [1.923, 3.846, 3.4], [5.77, 7.693, 3.4], [5.77, 11.539, 3.4], [5.77, 3.846, 3.4], [3.846, 3.846, 4.76], [3.846, 7.693, 4.76], [3.846, 0.0, 4.76], [0.0, 3.846, 4.76], [0.0, 7.693, 4.76], [0.0, 0.0, 4.76], [3.849, 5.774, 6.094], [3.826, 9.627, 6.155], [3.845, 1.912, 6.113], [7.702, 5.78, 6.101], [7.682, 9.594, 6.13], [7.709, 1.93, 6.148], [5.776, 5.833, 7.432], [1.932, 5.812, 7.44], [1.953, 1.913, 7.5], [5.745, 1.925, 7.498], [5.766, 9.558, 7.535], [1.884, 9.587, 7.55], [2.025, 3.894, 8.798], [5.808, 3.944, 8.807], [5.859, 11.522, 8.879], [1.832, 0.018, 8.921], [2.057, 7.643, 8.941], [5.642, 7.64, 8.949], [-0.002, 9.745, 9.354], [0.017, 7.126, 10.07], [0.063, 3.677, 10.12], [7.709, 1.223, 10.201], [4.948, 2.005, 10.202], [3.885, 4.474, 10.233], [3.786, 11.343, 10.226], [3.844, 7.03, 10.404], [1.475, 5.48, 11.007], [2.285, 2.719, 11.162], [6.348, 5.326, 11.286], [3.906, 9.273, 11.309], [6.261, 11.286, 11.39], [6.187, 8.317, 11.447], [1.393, 11.301, 11.464], [1.541, 8.457, 11.558], [7.009, 2.629, 12.248], [4.536, 2.873, 12.353], [3.772, 0.65, 12.528], [3.849, 5.079, 12.64], [7.565, 9.734, 12.79], [2.62, 10.024, 13.369], [5.036, 9.823, 13.489], [6.129, 4.445, 13.641], [1.423, 6.575, 13.648], [1.701, 2.326, 13.942], [5.117, 7.176, 13.952], [5.984, 0.736, 14.396], [0.823, 11.2, 14.398], [4.232, 3.066, 14.714], [7.313, 8.688, 14.983], [3.02, 8.663, 15.279], [7.051, 3.036, 15.345], [3.401, 0.045, 15.318], [7.096, 5.834, 15.367], [3.267, 5.758, 15.509], [1.331, 4.351, 16.888], [1.238, 10.14, 16.942], [5.187, 4.372, 17.071], [5.207, 10.069, 16.879], [1.246, 7.26, 16.884], [1.317, 1.447, 16.722], [5.221, 7.293, 16.884], [5.191, 1.504, 16.992], [3.157, 2.894, 18.369], [3.208, 8.68, 18.324], [7.191, 2.915, 18.424], [7.086, 8.698, 18.453], [3.2, 5.854, 18.378], [3.204, 0.037, 18.323], [7.117, 5.805, 18.452], [7.099, 0.03, 18.441], [1.376, 1.461, 19.942], [1.374, 7.247, 19.996], [5.104, 1.484, 19.914], [5.07, 7.264, 19.926], [1.46, 4.378, 20.004], [1.426, 10.093, 19.967], [5.014, 4.346, 19.957], [5.023, 10.099, 19.925]]}, "structure_relaxed_in_r2scan": {"lattice_angstrom": [[7.693, 0.0, 0.0], [0.0, 11.539, 0.0], [3.039, -0.456, 36.98]], "species": ["Pd", "Pd", "Pd", "Pd", "Pd", "Pd", "Pd", "Pd", "Pb", "Pd", "Pb", "Pb", "Pb", "Pd", "Pd", "Pd", "Si", "Si", "Si", "Pd", "Pd", "Si", "Pd", "Pd", "Pd", "Pd", "Pd", "Pd", "Pd", "Si", "Si", "Si", "Si", "Si", "Si", "Pd", "Si", "Si", "Si", "Si", "Si", "Si", "Si", "Si", "Si", "Si", "Si", "Si", "Si", "Si", "Si", "Si", "Si", "Si", "Si", "Si", "Si", "Si", "Si", "Si", "Si", "Si", "Si", "Si", "Si", "Si", "Si", "Si", "Si", "Si", "Si", "Si", "Si", "Si", "Si", "Si", "Si", "Si", "Si", "Si", "Si", "Si", "Si", "Si", "Si", "Si", "Si", "Si", "Si", "Si", "Si", "Si", "Si", "Si", "Si", "Si", "Si", "Si", "Si", "Si", "Si", "Si", "Si", "Si", "Si", "Si", "Si", "Si", "Si", "Si", "Si", "Si", "Si", "Si", "Si", "Si", "Si", "Si", "Si", "Si", "Pd", "Si", "Si", "Si", "Pd", "Si", "Si", "Pd", "Pd", "Pd", "Pd", "Si", "Pd", "Pd", "Pd", "Pd", "Pd", "Si", "Pd", "Pd", "Si", "Si", "Pd", "Si", "Pb", "Pb", "Pb", "Pb", "Pd", "Pd", "Pd", "Pd", "Pd", "Pd", "Pd", "Pd", "Pb", "Pb", "Pb", "Pb", "Pd", "Pd", "Pd", "Pd", "Pd", "Pd", "Pd", "Pd", "Pd", "Pd", "Pd", "Pd", "Pb", "Pb", "Pb", "Pb", "Pd", "Pd", "Pd", "Pd"], "cartesian_positions_angstrom": [[4.007, 9.156, -15.647], [3.991, 0.468, -15.669], [3.966, 6.266, -15.659], [4.008, 3.44, -15.701], [0.268, 0.469, -15.352], [0.336, 6.348, -15.228], [0.174, 9.098, -15.096], [0.393, 3.37, -15.127], [5.886, 4.974, -14.137], [5.809, 1.937, -14.133], [5.8, 10.61, -13.981], [2.251, 10.595, -13.95], [2.325, 4.854, -13.843], [2.479, 7.683, -13.682], [5.526, 7.737, -13.724], [2.798, 1.989, -13.647], [0.424, 1.724, -13.333], [0.146, 7.763, -12.932], [4.68, 2.46, -12.204], [6.988, 3.535, -12.085], [3.899, 11.553, -11.81], [4.008, 7.704, -11.839], [6.217, 9.292, -11.496], [1.763, 9.228, -11.492], [1.546, 6.33, -11.345], [6.306, 6.4, -11.39], [6.563, 0.768, -11.605], [2.997, 3.785, -11.329], [1.503, 1.24, -11.209], [3.908, 5.748, -10.41], [3.966, 9.697, -10.342], [0.158, 10.645, -10.371], [3.789, 1.732, -10.094], [7.695, 4.925, -10.104], [7.554, 2.489, -9.957], [0.131, 8.073, -9.436], [1.97, 9.686, -8.972], [5.91, 9.636, -8.964], [1.969, 5.793, -8.92], [5.77, 5.766, -8.908], [5.677, 1.937, -8.71], [1.841, 1.932, -8.752], [5.817, 7.709, -7.552], [1.867, 7.734, -7.54], [5.71, 3.892, -7.438], [5.801, 11.496, -7.49], [1.927, 11.519, -7.474], [1.965, 3.901, -7.488], [3.864, -0.014, -6.128], [3.828, 3.865, -6.078], [3.848, 7.699, -6.182], [0.011, -0.023, -6.113], [0.003, 3.864, -6.147], [-0.007, 7.688, -6.11], [3.846, 1.923, -4.76], [3.846, 5.77, -4.76], [3.846, 9.616, -4.76], [0.0, 1.923, -4.76], [0.0, 5.77, -4.76], [0.0, 9.616, -4.76], [5.77, 9.616, -3.4], [5.77, 1.923, -3.4], [5.77, 5.77, -3.4], [1.923, 9.616, -3.4], [1.923, 1.923, -3.4], [1.923, 5.77, -3.4], [5.77, 11.539, -2.04], [5.77, 3.846, -2.04], [5.77, 7.693, -2.04], [1.923, 11.539, -2.04], [1.923, 3.846, -2.04], [1.923, 7.693, -2.04], [0.0, 7.693, -0.68], [0.0, 0.0, -0.68], [0.0, 3.846, -0.68], [3.846, 7.693, -0.68], [3.846, 0.0, -0.68], [3.846, 3.846, -0.68], [0.0, 9.616, 0.68], [0.0, 1.923, 0.68], [0.0, 5.77, 0.68], [3.846, 9.616, 0.68], [3.846, 1.923, 0.68], [3.846, 5.77, 0.68], [1.923, 5.77, 2.04], [1.923, 9.616, 2.04], [1.923, 1.923, 2.04], [5.77, 5.77, 2.04], [5.77, 9.616, 2.04], [5.77, 1.923, 2.04], [1.923, 7.693, 3.4], [1.923, 11.539, 3.4], [1.923, 3.846, 3.4], [5.77, 7.693, 3.4], [5.77, 11.539, 3.4], [5.77, 3.846, 3.4], [3.846, 3.846, 4.76], [3.846, 7.693, 4.76], [3.846, 0.0, 4.76], [0.0, 3.846, 4.76], [0.0, 7.693, 4.76], [0.0, 0.0, 4.76], [3.839, 5.77, 6.094], [3.825, 9.631, 6.171], [3.845, 1.914, 6.103], [7.692, 5.78, 6.096], [7.678, 9.586, 6.136], [7.706, 1.931, 6.142], [5.763, 5.802, 7.433], [1.922, 5.772, 7.439], [1.956, 1.916, 7.486], [5.741, 1.936, 7.474], [5.769, 9.56, 7.554], [1.877, 9.567, 7.565], [2.033, 3.867, 8.809], [5.779, 3.928, 8.825], [5.851, 11.568, 8.874], [1.842, 0.033, 8.912], [2.065, 7.6, 8.926], [5.624, 7.623, 8.943], [-0.002, 9.907, 9.352], [0.023, 7.1, 10.092], [0.049, 3.699, 10.111], [7.693, 1.191, 10.157], [4.888, 1.979, 10.216], [3.874, 4.501, 10.216], [3.774, 11.333, 10.205], [3.842, 7.008, 10.406], [1.438, 5.488, 11.103], [2.28, 2.788, 11.188], [6.331, 5.352, 11.339], [3.907, 9.299, 11.306], [6.271, 11.307, 11.443], [6.187, 8.356, 11.386], [1.416, 11.338, 11.482], [1.541, 8.476, 11.487], [7.087, 2.622, 12.2], [4.604, 2.905, 12.366], [3.805, 0.67, 12.522], [3.81, 5.084, 12.639], [7.585, 9.752, 12.758], [2.672, 10.076, 13.382], [5.08, 9.789, 13.512], [6.196, 4.425, 13.639], [1.411, 6.644, 13.676], [1.746, 2.342, 13.974], [5.106, 7.134, 13.966], [6.004, 0.757, 14.395], [0.841, 11.18, 14.406], [4.263, 3.087, 14.739], [7.325, 8.659, 14.933], [3.024, 8.662, 15.261], [7.112, 3.026, 15.349], [3.423, 0.074, 15.306], [7.108, 5.83, 15.37], [3.245, 5.726, 15.489], [1.323, 4.358, 16.934], [1.228, 10.139, 16.967], [5.193, 4.377, 17.085], [5.211, 10.082, 16.906], [1.236, 7.275, 16.866], [1.278, 1.415, 16.745], [5.221, 7.315, 16.864], [5.236, 1.502, 16.987], [3.167, 2.893, 18.331], [3.201, 8.697, 18.318], [7.194, 2.926, 18.452], [7.092, 8.692, 18.47], [3.197, 5.88, 18.353], [3.222, 0.032, 18.311], [7.12, 5.814, 18.47], [7.085, 0.004, 18.498], [1.395, 1.461, 19.916], [1.393, 7.25, 20.005], [5.089, 1.496, 19.9], [5.071, 7.28, 19.914], [1.502, 4.374, 20.019], [1.442, 10.094, 20.004], [4.995, 4.36, 19.963], [5.011, 10.097, 19.95]]}}, {"contact_face": "(100)", "contact_strains_percent": [5.6, 5.6], "area_angstrom2": 74.0, "formula": "Pb12Pd47Si85", "electron_barrier_eV": 0.64, "hole_barrier_eV": 0.48, "interface_energy_J_per_m2": -0.52, "rough_electron_barriers_at_the_semiconductors_upper_and_lower_faces_from_the_field_in_its_middle_eV": [0.56, 0.72], "depth_of_the_deepest_atom_whose_bonding_differs_from_the_bulks_angstrom": 4.1, "k_mesh": [4, 4, 1], "largest_force_eV_per_angstrom": 0.066, "relaxation_settled": true, "thickest_mixed_layer_angstrom": 2.6, "contact_atoms": 59, "contact_atoms_over_3.6_angstrom_from_the_semiconductors": 25, "structure_from_the_learned_potential": {"lattice_angstrom": [[3.846, 7.693, 0.0], [-7.693, 3.846, 0.0], [2.297, 1.663, 36.267]], "species": ["Pd", "Pd", "Pb", "Pd", "Pd", "Pb", "Pb", "Pb", "Pd", "Pd", "Si", "Si", "Si", "Si", "Pd", "Pd", "Pd", "Pd", "Pd", "Si", "Pd", "Pd", "Si", "Si", "Si", "Si", "Si", "Si", "Si", "Si", "Si", "Si", "Si", "Si", "Si", "Si", "Si", "Si", "Si", "Si", "Si", "Si", "Si", "Si", "Si", "Si", "Si", "Si", "Si", "Si", "Si", "Si", "Si", "Si", "Si", "Si", "Si", "Si", "Si", "Si", "Si", "Si", "Si", "Si", "Si", "Si", "Si", "Si", "Si", "Si", "Si", "Si", "Si", "Si", "Si", "Si", "Si", "Si", "Si", "Si", "Si", "Si", "Si", "Si", "Si", "Si", "Si", "Si", "Si", "Si", "Si", "Si", "Si", "Si", "Si", "Pd", "Si", "Si", "Pd", "Pd", "Pd", "Si", "Pd", "Pd", "Si", "Si", "Si", "Si", "Pd", "Pd", "Pd", "Pd", "Pb", "Pb", "Pb", "Pb", "Pd", "Pd", "Pd", "Pd", "Pd", "Pd", "Pd", "Pd", "Pd", "Pd", "Pd", "Pd", "Pd", "Pb", "Pd", "Pb", "Pd", "Pb", "Pd", "Pb", "Pd", "Pd", "Pd", "Pd", "Pd", "Pd", "Pd", "Pd"], "cartesian_positions_angstrom": [[-1.348, 1.211, -13.744], [-5.083, 3.354, -13.652], [-4.418, 9.777, -13.655], [-3.425, 6.829, -13.618], [0.504, 5.065, -13.607], [-0.148, 7.831, -13.595], [-6.259, 6.064, -13.509], [-2.311, 4.102, -13.523], [-2.155, 8.918, -12.15], [-7.246, 3.745, -11.673], [-1.683, 1.153, -11.44], [0.272, 4.526, -11.331], [-4.701, 3.059, -11.305], [-3.429, 7.118, -11.255], [-1.176, 6.413, -11.158], [-4.918, 5.343, -11.057], [1.735, 6.489, -10.968], [-2.407, 3.844, -10.591], [0.02, 2.378, -10.347], [-3.696, 9.52, -10.286], [0.073, 8.912, -10.212], [-5.38, 7.835, -9.905], [-1.848, 1.945, -8.891], [-5.92, 5.652, -8.895], [-1.281, 5.809, -8.846], [-1.868, 9.584, -8.815], [1.157, 5.832, -8.7], [-1.906, 3.887, -7.562], [1.889, 7.725, -7.493], [-1.897, 7.658, -7.493], [-5.798, 7.651, -7.468], [-5.754, 3.807, -7.472], [-0.006, 7.714, -6.098], [-3.816, 3.864, -6.146], [-3.847, 7.684, -6.14], [-7.7, 3.834, -6.136], [-0.024, 3.827, -6.126], [0.0, 9.616, -4.76], [-3.846, 5.77, -4.76], [-3.846, 9.616, -4.76], [0.0, 1.923, -4.76], [0.0, 5.77, -4.76], [1.923, 5.77, -3.4], [-1.923, 1.923, -3.4], [-1.923, 5.77, -3.4], [-1.923, 9.616, -3.4], [-5.77, 5.77, -3.4], [1.923, 7.693, -2.04], [-1.923, 3.846, -2.04], [-1.923, 7.693, -2.04], [-5.77, 3.846, -2.04], [-5.77, 7.693, -2.04], [-3.846, 7.693, -0.68], [-7.693, 3.846, -0.68], [0.0, 3.846, -0.68], [0.0, 7.693, -0.68], [-3.846, 3.846, -0.68], [-3.846, 9.616, 0.68], [0.0, 1.923, 0.68], [0.0, 5.77, 0.68], [0.0, 9.616, 0.68], [-3.846, 5.77, 0.68], [-1.923, 5.77, 2.04], [-1.923, 9.616, 2.04], [-5.77, 5.77, 2.04], [1.923, 5.77, 2.04], [-1.923, 1.923, 2.04], [-1.923, 7.693, 3.4], [-5.77, 3.846, 3.4], [-5.77, 7.693, 3.4], [1.923, 7.693, 3.4], [-1.923, 3.846, 3.4], [0.0, 3.846, 4.76], [0.0, 7.693, 4.76], [-3.846, 3.846, 4.76], [-3.846, 7.693, 4.76], [-3.846, 11.539, 4.76], [-0.002, 5.772, 6.11], [0.026, 9.613, 6.121], [-3.835, 5.775, 6.136], [-3.834, 9.608, 6.154], [-0.059, 1.927, 6.102], [-5.828, 5.669, 7.402], [-1.868, 9.597, 7.49], [-1.888, 5.807, 7.499], [1.896, 5.751, 7.501], [-1.936, 2.005, 7.539], [1.791, 3.688, 8.767], [-5.746, 3.82, 8.84], [1.972, 7.74, 8.876], [-1.794, 7.713, 8.893], [-1.976, 3.947, 8.937], [-3.87, 7.528, 9.951], [-3.76, 11.188, 10.226], [-3.939, 4.312, 10.255], [2.001, 5.604, 10.247], [-0.107, 3.657, 10.344], [0.129, 7.851, 10.366], [-3.31, 2.371, 11.555], [-0.601, 1.495, 11.565], [-3.261, 9.146, 11.598], [-0.049, 5.768, 11.63], [-4.396, 6.2, 11.776], [-5.835, 3.838, 12.309], [-1.215, 9.095, 12.818], [3.273, 7.005, 12.819], [1.151, 2.426, 12.831], [-3.283, 4.43, 12.848], [0.917, 7.65, 12.91], [-0.928, 3.912, 12.899], [-1.862, 6.698, 12.97], [1.863, 4.834, 13.013], [-1.932, 1.908, 14.908], [-3.859, 7.678, 14.904], [-0.033, 5.779, 15.057], [-5.826, 3.847, 15.1], [-0.977, 8.599, 15.086], [2.804, 6.739, 15.094], [0.878, 2.919, 15.087], [-2.849, 4.812, 15.097], [-0.054, 0.982, 16.979], [-4.832, 5.792, 16.913], [-3.846, 2.861, 16.879], [-0.995, 3.84, 17.025], [1.9, 4.793, 16.963], [-2.939, 9.574, 16.925], [-1.962, 6.732, 17.039], [0.924, 7.7, 17.021], [0.961, 2.882, 18.856], [-5.732, 3.803, 18.836], [-2.966, 4.741, 18.86], [-2.006, 1.945, 18.863], [2.864, 6.707, 18.813], [-3.914, 7.67, 18.838], [-0.992, 8.743, 18.858], [-0.013, 5.752, 18.864], [-0.022, 0.923, 20.613], [-4.815, 5.73, 20.754], [-3.833, 2.87, 20.931], [-1.004, 3.853, 20.746], [1.904, 4.836, 20.733], [-2.963, 9.57, 20.728], [-1.959, 6.75, 20.633], [0.902, 7.701, 20.727]]}, "structure_relaxed_in_r2scan": {"lattice_angstrom": [[3.846, 7.693, 0.0], [-7.693, 3.846, 0.0], [2.269, 1.667, 36.223]], "species": ["Pd", "Pd", "Pb", "Pd", "Pd", "Pb", "Pb", "Pb", "Pd", "Pd", "Si", "Si", "Si", "Si", "Pd", "Pd", "Pd", "Pd", "Pd", "Si", "Pd", "Pd", "Si", "Si", "Si", "Si", "Si", "Si", "Si", "Si", "Si", "Si", "Si", "Si", "Si", "Si", "Si", "Si", "Si", "Si", "Si", "Si", "Si", "Si", "Si", "Si", "Si", "Si", "Si", "Si", "Si", "Si", "Si", "Si", "Si", "Si", "Si", "Si", "Si", "Si", "Si", "Si", "Si", "Si", "Si", "Si", "Si", "Si", "Si", "Si", "Si", "Si", "Si", "Si", "Si", "Si", "Si", "Si", "Si", "Si", "Si", "Si", "Si", "Si", "Si", "Si", "Si", "Si", "Si", "Si", "Si", "Si", "Si", "Si", "Si", "Pd", "Si", "Si", "Pd", "Pd", "Pd", "Si", "Pd", "Pd", "Si", "Si", "Si", "Si", "Pd", "Pd", "Pd", "Pd", "Pb", "Pb", "Pb", "Pb", "Pd", "Pd", "Pd", "Pd", "Pd", "Pd", "Pd", "Pd", "Pd", "Pd", "Pd", "Pd", "Pd", "Pb", "Pd", "Pb", "Pd", "Pb", "Pd", "Pb", "Pd", "Pd", "Pd", "Pd", "Pd", "Pd", "Pd", "Pd"], "cartesian_positions_angstrom": [[-1.337, 1.26, -13.676], [-5.053, 3.378, -13.578], [-4.407, 9.79, -13.69], [-3.389, 6.736, -13.545], [0.54, 5.068, -13.549], [-0.113, 7.823, -13.599], [-6.224, 6.051, -13.531], [-2.28, 4.096, -13.582], [-2.158, 8.892, -12.181], [-7.275, 3.726, -11.687], [-1.709, 1.131, -11.38], [0.253, 4.51, -11.293], [-4.74, 3.008, -11.226], [-3.429, 7.111, -11.191], [-1.203, 6.385, -11.156], [-4.92, 5.304, -11.072], [1.726, 6.464, -10.958], [-2.396, 3.735, -10.703], [0.028, 2.35, -10.364], [-3.707, 9.49, -10.299], [0.038, 8.869, -10.149], [-5.389, 7.809, -9.907], [-1.84, 1.952, -8.888], [-5.917, 5.652, -8.874], [-1.263, 5.818, -8.823], [-1.922, 9.616, -8.798], [1.152, 5.802, -8.657], [-1.911, 3.891, -7.561], [1.886, 7.717, -7.499], [-1.888, 7.668, -7.489], [-5.79, 7.639, -7.452], [-5.762, 3.816, -7.453], [0.0, 7.722, -6.092], [-3.817, 3.868, -6.14], [-3.838, 7.688, -6.134], [-7.709, 3.838, -6.13], [-0.03, 3.824, -6.124], [0.0, 9.616, -4.76], [-3.846, 5.77, -4.76], [-3.846, 9.616, -4.76], [0.0, 1.923, -4.76], [0.0, 5.77, -4.76], [1.923, 5.77, -3.4], [-1.923, 1.923, -3.4], [-1.923, 5.77, -3.4], [-1.923, 9.616, -3.4], [-5.77, 5.77, -3.4], [1.923, 7.693, -2.04], [-1.923, 3.846, -2.04], [-1.923, 7.693, -2.04], [-5.77, 3.846, -2.04], [-5.77, 7.693, -2.04], [-3.846, 7.693, -0.68], [-7.693, 3.846, -0.68], [0.0, 3.846, -0.68], [0.0, 7.693, -0.68], [-3.846, 3.846, -0.68], [-3.846, 9.616, 0.68], [0.0, 1.923, 0.68], [0.0, 5.77, 0.68], [0.0, 9.616, 0.68], [-3.846, 5.77, 0.68], [-1.923, 5.77, 2.04], [-1.923, 9.616, 2.04], [-5.77, 5.77, 2.04], [1.923, 5.77, 2.04], [-1.923, 1.923, 2.04], [-1.923, 7.693, 3.4], [-5.77, 3.846, 3.4], [-5.77, 7.693, 3.4], [1.923, 7.693, 3.4], [-1.923, 3.846, 3.4], [0.0, 3.846, 4.76], [0.0, 7.693, 4.76], [-3.846, 3.846, 4.76], [-3.846, 7.693, 4.76], [-3.846, 11.539, 4.76], [-0.012, 5.771, 6.099], [0.012, 9.616, 6.119], [-3.841, 5.773, 6.135], [-3.845, 9.61, 6.146], [-0.058, 1.924, 6.104], [-5.83, 5.679, 7.418], [-1.89, 9.605, 7.487], [-1.895, 5.801, 7.491], [1.885, 5.756, 7.475], [-1.946, 1.99, 7.525], [1.765, 3.716, 8.765], [-5.763, 3.817, 8.86], [1.946, 7.727, 8.851], [-1.819, 7.718, 8.884], [-1.978, 3.934, 8.914], [-3.893, 7.536, 9.957], [-3.802, 11.225, 10.224], [-3.924, 4.273, 10.255], [2.056, 5.609, 10.263], [-0.125, 3.666, 10.339], [0.097, 7.862, 10.342], [-3.309, 2.31, 11.572], [-0.566, 1.531, 11.597], [-3.24, 9.108, 11.644], [-0.029, 5.787, 11.62], [-4.366, 6.181, 11.781], [-5.827, 3.829, 12.28], [-1.204, 9.096, 12.858], [3.261, 6.996, 12.763], [1.197, 2.418, 12.86], [-3.261, 4.397, 12.833], [0.917, 7.61, 12.966], [-0.902, 3.944, 12.898], [-1.858, 6.7, 12.987], [1.891, 4.812, 13.026], [-1.905, 1.911, 14.991], [-3.834, 7.67, 14.965], [-0.028, 5.776, 15.14], [-5.818, 3.859, 15.111], [-0.92, 8.586, 15.094], [2.866, 6.738, 15.054], [0.85, 2.931, 15.082], [-2.859, 4.834, 15.073], [-0.027, 0.997, 17.004], [-4.843, 5.808, 16.931], [-3.837, 2.873, 16.866], [-1.008, 3.869, 17.058], [1.921, 4.799, 16.949], [-2.897, 9.56, 16.925], [-1.939, 6.733, 17.085], [0.971, 7.675, 17.039], [0.966, 2.92, 18.851], [-5.723, 3.79, 18.825], [-2.987, 4.732, 18.854], [-2.014, 1.952, 18.862], [2.904, 6.698, 18.801], [-3.915, 7.678, 18.832], [-0.955, 8.755, 18.85], [0.024, 5.755, 18.865], [-0.007, 0.947, 20.558], [-4.821, 5.737, 20.731], [-3.843, 2.864, 20.922], [-1.024, 3.864, 20.728], [1.937, 4.853, 20.719], [-2.926, 9.54, 20.712], [-1.958, 6.736, 20.581], [0.919, 7.701, 20.704]]}}, {"contact_face": "(100)", "contact_strains_percent": [-5.5, -5.5], "area_angstrom2": 74.0, "formula": "Pb15Pd59Si86", "electron_barrier_eV": 0.61, "hole_barrier_eV": 0.51, "interface_energy_J_per_m2": -0.84, "rough_electron_barriers_at_the_semiconductors_upper_and_lower_faces_from_the_field_in_its_middle_eV": [0.68, 0.54], "depth_of_the_deepest_atom_whose_bonding_differs_from_the_bulks_angstrom": 4.1, "k_mesh": [4, 4, 1], "largest_force_eV_per_angstrom": 0.09, "relaxation_settled": true, "thickest_mixed_layer_angstrom": 3.6, "contact_atoms": 74, "contact_atoms_over_3.6_angstrom_from_the_semiconductors": 37, "structure_from_the_learned_potential": {"lattice_angstrom": [[3.846, 7.693, 0.0], [-7.693, 3.846, 0.0], [-4.905, -1.128, 39.174]], "species": ["Pb", "Pd", "Pb", "Pb", "Pb", "Pb", "Pd", "Pd", "Pd", "Pd", "Pd", "Pd", "Pd", "Pd", "Si", "Si", "Pd", "Si", "Si", "Si", "Pd", "Pd", "Pd", "Si", "Pd", "Pd", "Si", "Si", "Pd", "Pd", "Si", "Si", "Si", "Si", "Si", "Si", "Si", "Si", "Si", "Si", "Si", "Si", "Si", "Si", "Si", "Si", "Si", "Si", "Si", "Si", "Si", "Si", "Si", "Si", "Si", "Si", "Si", "Si", "Si", "Si", "Si", "Si", "Si", "Si", "Si", "Si", "Si", "Si", "Si", "Si", "Si", "Si", "Si", "Si", "Si", "Si", "Si", "Si", "Si", "Si", "Si", "Si", "Si", "Si", "Si", "Si", "Si", "Si", "Si", "Si", "Si", "Si", "Si", "Si", "Si", "Si", "Si", "Si", "Si", "Si", "Si", "Pd", "Si", "Pd", "Pd", "Pd", "Pd", "Pd", "Pd", "Si", "Si", "Si", "Si", "Si", "Si", "Pd", "Pd", "Pd", "Pd", "Pd", "Pd", "Pd", "Pd", "Pd", "Pb", "Pb", "Pd", "Pb", "Pb", "Pb", "Pd", "Pd", "Pd", "Pd", "Pd", "Pd", "Pd", "Pd", "Pd", "Pd", "Pd", "Pd", "Pd", "Pd", "Pd", "Pb", "Pb", "Pb", "Pb", "Pb", "Pd", "Pd", "Pd", "Pd", "Pd", "Pd", "Pd", "Pd", "Pd", "Pd"], "cartesian_positions_angstrom": [[-2.354, 2.55, -15.281], [-4.294, 8.352, -15.413], [-4.611, 5.398, -15.358], [-1.499, 7.858, -15.338], [0.502, 4.409, -15.483], [-3.643, 11.086, -15.252], [1.236, 7.192, -15.254], [-3.187, 6.724, -13.407], [-0.179, 2.03, -13.227], [1.78, 4.364, -13.075], [0.864, 8.844, -13.011], [-1.08, 4.733, -13.057], [-3.994, 3.893, -12.902], [-2.03, 9.503, -12.942], [0.696, 6.499, -12.997], [-6.31, 4.221, -12.492], [3.097, 6.846, -12.397], [-3.879, 8.4, -11.894], [-2.791, 5.364, -11.411], [0.309, 3.568, -11.335], [-1.099, 7.158, -11.566], [-5.248, 6.09, -11.367], [-2.107, 2.94, -10.998], [-0.432, 9.546, -10.998], [0.082, 1.234, -10.411], [1.302, 7.806, -10.324], [-3.949, 10.135, -10.102], [0.048, 5.599, -10.095], [-3.351, 7.419, -9.77], [-3.89, 4.425, -9.503], [-1.875, 9.707, -9.051], [-5.848, 5.785, -8.965], [-1.624, 1.926, -8.868], [-1.866, 5.695, -8.771], [1.948, 5.79, -8.719], [-1.951, 7.758, -7.569], [-1.92, 3.78, -7.439], [-5.711, 3.866, -7.536], [-5.78, 7.632, -7.495], [1.876, 7.744, -7.46], [-0.043, 7.712, -6.13], [-3.848, 3.83, -6.101], [-3.845, 7.696, -6.139], [-7.674, 3.852, -6.15], [0.018, 3.84, -6.099], [0.0, 9.616, -4.76], [-3.846, 5.77, -4.76], [-3.846, 9.616, -4.76], [0.0, 1.923, -4.76], [0.0, 5.77, -4.76], [1.923, 5.77, -3.4], [-1.923, 1.923, -3.4], [-1.923, 5.77, -3.4], [-1.923, 9.616, -3.4], [-5.77, 5.77, -3.4], [1.923, 7.693, -2.04], [-1.923, 3.846, -2.04], [-1.923, 7.693, -2.04], [-5.77, 3.846, -2.04], [-5.77, 7.693, -2.04], [-3.846, 7.693, -0.68], [-7.693, 3.846, -0.68], [0.0, 3.846, -0.68], [0.0, 7.693, -0.68], [-3.846, 3.846, -0.68], [-3.846, 9.616, 0.68], [0.0, 1.923, 0.68], [0.0, 5.77, 0.68], [0.0, 9.616, 0.68], [-3.846, 5.77, 0.68], [-1.923, 5.77, 2.04], [-1.923, 9.616, 2.04], [-5.77, 5.77, 2.04], [1.923, 5.77, 2.04], [-1.923, 1.923, 2.04], [-1.923, 7.693, 3.4], [-5.77, 3.846, 3.4], [-5.77, 7.693, 3.4], [1.923, 7.693, 3.4], [-1.923, 3.846, 3.4], [0.0, 3.846, 4.76], [0.0, 7.693, 4.76], [-3.846, 3.846, 4.76], [-3.846, 7.693, 4.76], [-3.846, 11.539, 4.76], [-0.032, 5.754, 6.157], [0.005, 9.608, 6.095], [-3.871, 5.748, 6.091], [-3.827, 9.639, 6.122], [0.034, 1.944, 6.173], [-1.945, 1.983, 7.471], [-1.881, 9.613, 7.477], [-2.004, 5.75, 7.492], [1.916, 5.758, 7.494], [-5.704, 5.758, 7.558], [-2.473, 7.687, 8.753], [-5.005, 7.708, 8.773], [1.81, 7.746, 8.771], [-5.59, 3.801, 8.896], [-2.151, 3.862, 8.903], [-3.81, 10.972, 9.932], [-0.542, 8.518, 10.035], [-0.154, 3.858, 10.186], [1.37, 5.714, 10.201], [-3.887, 3.748, 10.603], [-1.884, 6.055, 10.78], [-3.473, 8.672, 10.847], [-5.669, 6.884, 11.011], [2.065, 8.261, 11.128], [0.532, 1.25, 11.468], [-1.798, 2.958, 11.601], [-1.677, 10.017, 11.85], [0.034, 7.128, 11.908], [-3.735, 6.359, 12.386], [2.363, 5.069, 12.478], [0.055, 4.779, 12.554], [-3.783, 10.63, 12.853], [-5.366, 4.648, 12.901], [0.343, 9.413, 12.944], [-1.933, 7.764, 13.109], [-2.568, 4.462, 13.211], [-0.595, 2.0, 13.419], [1.877, 5.497, 14.775], [-3.786, 6.322, 14.936], [1.765, 8.255, 15.214], [-0.986, 5.801, 15.184], [-6.894, 4.037, 15.297], [1.176, 2.895, 15.248], [-4.092, 3.419, 15.27], [-3.102, 8.996, 15.271], [-0.319, 1.689, 17.383], [-2.596, 4.719, 17.296], [-4.892, 7.836, 17.269], [0.466, 7.02, 17.285], [-1.826, 10.144, 17.409], [-5.275, 5.155, 17.334], [0.097, 4.364, 17.377], [-2.202, 7.389, 17.344], [3.141, 6.676, 17.321], [-2.992, 2.029, 17.408], [-6.844, 3.99, 19.515], [-1.448, 3.208, 19.523], [-3.77, 6.28, 19.508], [1.638, 5.509, 19.52], [-0.676, 8.549, 19.511], [1.25, 2.822, 19.542], [-1.071, 5.89, 19.54], [-3.388, 8.951, 19.471], [2.02, 8.193, 19.527], [-4.141, 3.593, 19.535], [-0.294, 1.674, 21.723], [-2.612, 4.753, 21.656], [-4.882, 7.806, 21.745], [0.491, 7.077, 21.714], [-1.899, 10.062, 21.576], [-5.313, 5.097, 21.741], [0.11, 4.393, 21.691], [-2.214, 7.412, 21.758], [3.16, 6.655, 21.718], [-2.987, 2.052, 21.682]]}, "structure_relaxed_in_r2scan": {"lattice_angstrom": [[3.846, 7.693, 0.0], [-7.693, 3.846, 0.0], [-4.886, -1.141, 39.179]], "species": ["Pb", "Pd", "Pb", "Pb", "Pb", "Pb", "Pd", "Pd", "Pd", "Pd", "Pd", "Pd", "Pd", "Pd", "Si", "Si", "Pd", "Si", "Si", "Si", "Pd", "Pd", "Pd", "Si", "Pd", "Pd", "Si", "Si", "Pd", "Pd", "Si", "Si", "Si", "Si", "Si", "Si", "Si", "Si", "Si", "Si", "Si", "Si", "Si", "Si", "Si", "Si", "Si", "Si", "Si", "Si", "Si", "Si", "Si", "Si", "Si", "Si", "Si", "Si", "Si", "Si", "Si", "Si", "Si", "Si", "Si", "Si", "Si", "Si", "Si", "Si", "Si", "Si", "Si", "Si", "Si", "Si", "Si", "Si", "Si", "Si", "Si", "Si", "Si", "Si", "Si", "Si", "Si", "Si", "Si", "Si", "Si", "Si", "Si", "Si", "Si", "Si", "Si", "Si", "Si", "Si", "Si", "Pd", "Si", "Pd", "Pd", "Pd", "Pd", "Pd", "Pd", "Si", "Si", "Si", "Si", "Si", "Si", "Pd", "Pd", "Pd", "Pd", "Pd", "Pd", "Pd", "Pd", "Pd", "Pb", "Pb", "Pd", "Pb", "Pb", "Pb", "Pd", "Pd", "Pd", "Pd", "Pd", "Pd", "Pd", "Pd", "Pd", "Pd", "Pd", "Pd", "Pd", "Pd", "Pd", "Pb", "Pb", "Pb", "Pb", "Pb", "Pd", "Pd", "Pd", "Pd", "Pd", "Pd", "Pd", "Pd", "Pd", "Pd"], "cartesian_positions_angstrom": [[-2.403, 2.567, -15.291], [-4.31, 8.366, -15.405], [-4.576, 5.399, -15.39], [-1.535, 7.849, -15.335], [0.501, 4.404, -15.488], [-3.695, 11.125, -15.276], [1.2, 7.205, -15.277], [-3.21, 6.703, -13.377], [-0.239, 1.983, -13.198], [1.752, 4.322, -13.035], [0.855, 8.782, -13.002], [-1.108, 4.682, -13.087], [-4.003, 3.876, -12.98], [-2.035, 9.503, -12.899], [0.662, 6.442, -13.039], [-6.306, 4.229, -12.542], [3.07, 6.881, -12.411], [-3.911, 8.397, -11.889], [-2.8, 5.292, -11.434], [0.27, 3.547, -11.297], [-1.103, 7.111, -11.593], [-5.212, 6.044, -11.336], [-2.171, 2.894, -11.056], [-0.45, 9.487, -10.969], [0.073, 1.215, -10.4], [1.264, 7.796, -10.311], [-3.937, 10.138, -10.112], [0.051, 5.582, -10.076], [-3.32, 7.414, -9.76], [-3.809, 4.47, -9.42], [-1.876, 9.691, -9.038], [-5.844, 5.79, -8.966], [-1.639, 1.936, -8.893], [-1.835, 5.723, -8.723], [1.962, 5.819, -8.704], [-1.927, 7.769, -7.544], [-1.924, 3.769, -7.436], [-5.709, 3.866, -7.534], [-5.772, 7.639, -7.507], [1.889, 7.77, -7.444], [-0.026, 7.717, -6.117], [-3.852, 3.828, -6.094], [-3.838, 7.696, -6.14], [-7.668, 3.854, -6.144], [0.022, 3.846, -6.104], [0.0, 9.616, -4.76], [-3.846, 5.77, -4.76], [-3.846, 9.616, -4.76], [0.0, 1.923, -4.76], [0.0, 5.77, -4.76], [1.923, 5.77, -3.4], [-1.923, 1.923, -3.4], [-1.923, 5.77, -3.4], [-1.923, 9.616, -3.4], [-5.77, 5.77, -3.4], [1.923, 7.693, -2.04], [-1.923, 3.846, -2.04], [-1.923, 7.693, -2.04], [-5.77, 3.846, -2.04], [-5.77, 7.693, -2.04], [-3.846, 7.693, -0.68], [-7.693, 3.846, -0.68], [0.0, 3.846, -0.68], [0.0, 7.693, -0.68], [-3.846, 3.846, -0.68], [-3.846, 9.616, 0.68], [0.0, 1.923, 0.68], [0.0, 5.77, 0.68], [0.0, 9.616, 0.68], [-3.846, 5.77, 0.68], [-1.923, 5.77, 2.04], [-1.923, 9.616, 2.04], [-5.77, 5.77, 2.04], [1.923, 5.77, 2.04], [-1.923, 1.923, 2.04], [-1.923, 7.693, 3.4], [-5.77, 3.846, 3.4], [-5.77, 7.693, 3.4], [1.923, 7.693, 3.4], [-1.923, 3.846, 3.4], [0.0, 3.846, 4.76], [0.0, 7.693, 4.76], [-3.846, 3.846, 4.76], [-3.846, 7.693, 4.76], [-3.846, 11.539, 4.76], [-0.012, 5.748, 6.146], [0.0, 9.611, 6.09], [-3.863, 5.748, 6.08], [-3.832, 9.638, 6.113], [0.027, 1.948, 6.177], [-1.958, 1.985, 7.483], [-1.895, 9.618, 7.458], [-1.984, 5.759, 7.467], [1.924, 5.727, 7.506], [-5.691, 5.767, 7.547], [-2.415, 7.685, 8.76], [-4.978, 7.7, 8.812], [1.81, 7.712, 8.754], [-5.555, 3.806, 8.875], [-2.135, 3.887, 8.902], [-3.802, 10.964, 9.871], [-0.543, 8.455, 10.091], [-0.149, 3.774, 10.191], [1.132, 5.765, 10.211], [-3.875, 3.736, 10.598], [-1.868, 5.983, 10.802], [-3.479, 8.704, 10.795], [-5.669, 7.007, 11.067], [2.096, 8.246, 11.092], [0.588, 1.284, 11.352], [-1.81, 2.957, 11.606], [-1.644, 10.019, 11.836], [0.034, 7.102, 11.97], [-3.718, 6.35, 12.349], [2.331, 5.212, 12.448], [0.06, 4.741, 12.648], [-3.737, 10.679, 12.776], [-5.396, 4.742, 12.912], [0.365, 9.386, 12.923], [-1.934, 7.757, 13.105], [-2.589, 4.447, 13.232], [-0.535, 1.964, 13.373], [1.9, 5.538, 14.811], [-3.777, 6.322, 14.966], [1.762, 8.31, 15.241], [-0.991, 5.791, 15.216], [-6.925, 4.024, 15.272], [1.169, 2.906, 15.251], [-4.123, 3.418, 15.294], [-3.068, 8.993, 15.264], [-0.32, 1.688, 17.366], [-2.596, 4.717, 17.285], [-4.884, 7.838, 17.228], [0.467, 7.016, 17.261], [-1.845, 10.155, 17.412], [-5.279, 5.156, 17.294], [0.105, 4.357, 17.367], [-2.204, 7.386, 17.337], [3.141, 6.68, 17.305], [-3.001, 2.042, 17.415], [-6.849, 4.009, 19.503], [-1.442, 3.22, 19.518], [-3.776, 6.279, 19.459], [1.639, 5.509, 19.486], [-0.68, 8.553, 19.505], [1.249, 2.831, 19.564], [-1.07, 5.897, 19.564], [-3.39, 8.95, 19.482], [2.011, 8.197, 19.537], [-4.143, 3.596, 19.558], [-0.291, 1.691, 21.734], [-2.599, 4.761, 21.663], [-4.892, 7.797, 21.778], [0.474, 7.088, 21.747], [-1.898, 10.078, 21.584], [-5.299, 5.103, 21.758], [0.117, 4.407, 21.721], [-2.233, 7.424, 21.78], [3.154, 6.651, 21.698], [-2.972, 2.057, 21.701]]}}, {"contact_face": "(100)", "contact_strains_percent": [-5.5, -5.5], "area_angstrom2": 59.2, "formula": "Pb12Pd47Si62", "electron_barrier_eV": 0.59, "hole_barrier_eV": 0.53, "interface_energy_J_per_m2": -0.8, "depth_of_the_deepest_atom_whose_bonding_differs_from_the_bulks_angstrom": 5.4, "k_mesh": [4, 4, 1], "largest_force_eV_per_angstrom": 0.077, "relaxation_settled": true, "thickest_mixed_layer_angstrom": 3.3, "contact_atoms": 59, "contact_atoms_over_3.6_angstrom_from_the_semiconductors": 24, "structure_from_the_learned_potential": {"lattice_angstrom": [[7.693, 0.0, 0.0], [0.0, 7.693, 0.0], [2.163, -0.49, 36.702]], "species": ["Pb", "Pb", "Pb", "Pb", "Pd", "Pd", "Pd", "Si", "Pd", "Pd", "Pd", "Si", "Pd", "Si", "Si", "Pd", "Pd", "Si", "Pd", "Si", "Si", "Pd", "Pd", "Pd", "Si", "Si", "Si", "Si", "Si", "Si", "Si", "Si", "Si", "Si", "Si", "Si", "Si", "Si", "Si", "Si", "Si", "Si", "Si", "Si", "Si", "Si", "Si", "Si", "Si", "Si", "Si", "Si", "Si", "Si", "Si", "Si", "Si", "Si", "Si", "Si", "Si", "Si", "Si", "Si", "Si", "Si", "Si", "Si", "Si", "Pd", "Si", "Si", "Si", "Pd", "Si", "Si", "Pd", "Pd", "Si", "Si", "Pd", "Si", "Si", "Pd", "Pd", "Pd", "Pd", "Pd", "Pd", "Si", "Pd", "Pd", "Pd", "Pb", "Pb", "Pb", "Pb", "Pd", "Pd", "Pd", "Pd", "Pd", "Pd", "Pd", "Pd", "Pb", "Pb", "Pb", "Pb", "Pd", "Pd", "Pd", "Pd", "Pd", "Pd", "Pd", "Pd", "Pd", "Pd", "Pd", "Pd"], "cartesian_positions_angstrom": [[7.121, 6.158, -14.117], [3.373, 2.208, -14.01], [3.377, 6.233, -14.022], [7.086, 2.164, -13.985], [1.416, 4.219, -13.469], [1.353, 0.34, -13.119], [6.554, 4.087, -12.072], [5.724, 6.365, -11.738], [3.795, 4.795, -11.638], [6.656, 0.892, -11.288], [2.297, 2.395, -11.308], [4.761, 2.575, -11.273], [3.897, 0.116, -11.288], [1.14, 4.467, -11.123], [1.316, 0.069, -10.741], [7.324, 5.96, -10.008], [2.39, 5.897, -9.494], [4.854, 5.604, -9.501], [6.539, 3.235, -9.413], [5.182, 1.162, -9.192], [1.191, 2.797, -9.086], [3.842, 3.437, -8.883], [2.686, 0.925, -8.868], [7.542, 0.659, -8.526], [1.94, 4.445, -7.422], [5.722, 6.942, -7.494], [5.834, 4.387, -7.405], [1.881, 6.989, -7.337], [3.871, 3.869, -6.142], [3.85, -0.04, -6.18], [0.048, 3.894, -6.106], [-0.044, -0.037, -6.138], [3.846, 5.77, -4.76], [3.846, 1.923, -4.76], [0.0, 5.77, -4.76], [0.0, 1.923, -4.76], [5.77, 1.923, -3.4], [5.77, 5.77, -3.4], [1.923, 1.923, -3.4], [1.923, 5.77, -3.4], [5.77, 3.846, -2.04], [5.77, 7.693, -2.04], [1.923, 3.846, -2.04], [1.923, 7.693, -2.04], [0.0, 0.0, -0.68], [0.0, 3.846, -0.68], [3.846, 0.0, -0.68], [3.846, 3.846, -0.68], [0.0, 1.923, 0.68], [0.0, 5.77, 0.68], [3.846, 1.923, 0.68], [3.846, 5.77, 0.68], [1.923, 5.77, 2.04], [1.923, 1.923, 2.04], [5.77, 5.77, 2.04], [5.77, 1.923, 2.04], [1.923, 7.693, 3.4], [1.923, 3.846, 3.4], [5.77, 7.693, 3.4], [5.77, 3.846, 3.4], [3.846, 3.846, 4.76], [3.846, 0.0, 4.76], [0.0, 3.846, 4.76], [0.0, 0.0, 4.76], [3.841, 5.769, 6.069], [3.822, 1.921, 6.073], [7.738, 5.763, 6.152], [7.721, 1.93, 6.18], [5.727, 5.755, 7.454], [1.806, -0.035, 9.178], [2.017, 5.947, 7.526], [5.676, 1.974, 7.491], [2.031, 1.704, 7.551], [7.777, 2.346, 8.926], [5.524, 7.713, 8.801], [2.162, 3.85, 8.795], [7.716, 5.207, 8.848], [3.921, 5.757, 9.258], [5.61, 3.833, 9.089], [3.07, 6.46, 11.464], [3.844, 2.096, 9.481], [7.323, 7.935, 10.424], [0.361, 3.835, 10.961], [1.38, 1.665, 11.461], [6.204, 2.375, 11.293], [4.936, 7.718, 11.121], [0.812, 6.108, 11.397], [2.795, 4.092, 11.178], [5.868, 5.09, 11.195], [3.804, 2.052, 11.961], [7.094, 7.784, 12.978], [3.437, 0.142, 13.497], [3.441, 3.655, 13.846], [1.373, 5.722, 14.08], [5.408, 5.71, 13.919], [1.282, 1.864, 14.222], [5.702, 2.111, 14.173], [7.21, 5.703, 16.086], [7.291, 1.916, 16.444], [3.458, 5.777, 15.973], [3.428, 1.838, 15.995], [5.409, 7.682, 15.91], [5.311, 3.814, 16.267], [1.467, 7.612, 16.211], [1.502, 3.844, 16.113], [5.236, 5.601, 18.477], [5.456, 1.958, 18.603], [1.658, 5.806, 18.463], [1.453, 1.736, 18.57], [7.118, 7.491, 18.214], [7.397, 3.967, 18.319], [3.605, 7.751, 18.057], [3.305, 3.644, 18.164], [7.398, 6.047, 20.595], [7.385, 1.204, 20.713], [3.542, 5.076, 20.638], [3.552, 2.241, 20.679], [4.978, 7.516, 20.59], [5.968, 3.692, 20.763], [2.174, 7.548, 20.621], [1.151, 3.629, 20.693]]}, "structure_relaxed_in_r2scan": {"lattice_angstrom": [[7.693, 0.0, 0.0], [0.0, 7.693, 0.0], [2.292, -0.503, 36.858]], "species": ["Pb", "Pb", "Pb", "Pb", "Pd", "Pd", "Pd", "Si", "Pd", "Pd", "Pd", "Si", "Pd", "Si", "Si", "Pd", "Pd", "Si", "Pd", "Si", "Si", "Pd", "Pd", "Pd", "Si", "Si", "Si", "Si", "Si", "Si", "Si", "Si", "Si", "Si", "Si", "Si", "Si", "Si", "Si", "Si", "Si", "Si", "Si", "Si", "Si", "Si", "Si", "Si", "Si", "Si", "Si", "Si", "Si", "Si", "Si", "Si", "Si", "Si", "Si", "Si", "Si", "Si", "Si", "Si", "Si", "Si", "Si", "Si", "Si", "Pd", "Si", "Si", "Si", "Pd", "Si", "Si", "Pd", "Pd", "Si", "Si", "Pd", "Si", "Si", "Pd", "Pd", "Pd", "Pd", "Pd", "Pd", "Si", "Pd", "Pd", "Pd", "Pb", "Pb", "Pb", "Pb", "Pd", "Pd", "Pd", "Pd", "Pd", "Pd", "Pd", "Pd", "Pb", "Pb", "Pb", "Pb", "Pd", "Pd", "Pd", "Pd", "Pd", "Pd", "Pd", "Pd", "Pd", "Pd", "Pd", "Pd"], "cartesian_positions_angstrom": [[7.052, 6.186, -14.184], [3.234, 2.153, -14.102], [3.344, 6.249, -14.132], [7.038, 2.071, -14.021], [1.368, 4.241, -13.523], [1.321, 0.258, -13.062], [6.519, 4.048, -12.145], [5.668, 6.345, -11.801], [3.741, 4.783, -11.704], [6.586, 0.87, -11.313], [2.258, 2.39, -11.409], [4.737, 2.562, -11.308], [3.859, 0.091, -11.289], [1.105, 4.459, -11.178], [1.267, 0.074, -10.699], [7.318, 5.974, -10.089], [2.383, 5.88, -9.498], [4.845, 5.571, -9.558], [6.539, 3.248, -9.446], [5.125, 1.195, -9.195], [1.209, 2.86, -9.125], [3.852, 3.43, -8.834], [2.636, 0.963, -8.907], [7.49, 0.675, -8.537], [1.967, 4.494, -7.414], [5.707, 6.934, -7.517], [5.839, 4.426, -7.414], [1.901, 7.012, -7.33], [3.892, 3.868, -6.132], [3.859, -0.045, -6.157], [0.07, 3.902, -6.12], [-0.035, -0.037, -6.145], [3.846, 5.77, -4.76], [3.846, 1.923, -4.76], [0.0, 5.77, -4.76], [0.0, 1.923, -4.76], [5.77, 1.923, -3.4], [5.77, 5.77, -3.4], [1.923, 1.923, -3.4], [1.923, 5.77, -3.4], [5.77, 3.846, -2.04], [5.77, 7.693, -2.04], [1.923, 3.846, -2.04], [1.923, 7.693, -2.04], [0.0, 0.0, -0.68], [0.0, 3.846, -0.68], [3.846, 0.0, -0.68], [3.846, 3.846, -0.68], [0.0, 1.923, 0.68], [0.0, 5.77, 0.68], [3.846, 1.923, 0.68], [3.846, 5.77, 0.68], [1.923, 5.77, 2.04], [1.923, 1.923, 2.04], [5.77, 5.77, 2.04], [5.77, 1.923, 2.04], [1.923, 7.693, 3.4], [1.923, 3.846, 3.4], [5.77, 7.693, 3.4], [5.77, 3.846, 3.4], [3.846, 3.846, 4.76], [3.846, 0.0, 4.76], [0.0, 3.846, 4.76], [0.0, 0.0, 4.76], [3.836, 5.772, 6.072], [3.838, 1.924, 6.074], [7.702, 5.778, 6.168], [7.697, 1.916, 6.166], [5.676, 5.756, 7.524], [1.86, 0.023, 9.136], [2.001, 6.042, 7.5], [5.676, 1.949, 7.532], [1.994, 1.698, 7.501], [7.774, 2.399, 8.988], [5.437, 7.698, 8.885], [2.092, 3.862, 8.763], [7.766, 5.313, 8.938], [3.827, 5.509, 9.339], [5.671, 3.858, 9.089], [3.545, 5.808, 12.075], [3.844, 2.236, 9.363], [7.326, 7.755, 10.282], [0.205, 3.871, 11.035], [1.149, 1.563, 11.496], [5.973, 2.427, 11.239], [4.337, 7.717, 11.015], [1.086, 6.158, 11.471], [2.597, 3.873, 11.161], [5.933, 5.293, 11.2], [3.593, 1.955, 12.101], [6.688, 7.714, 12.603], [3.583, 0.012, 13.71], [3.548, 3.876, 13.78], [1.354, 5.872, 14.215], [5.737, 5.617, 14.138], [1.327, 1.823, 14.225], [5.744, 2.084, 14.181], [7.341, 5.692, 16.381], [7.357, 1.972, 16.492], [3.528, 5.816, 16.01], [3.517, 1.867, 15.944], [5.537, 7.688, 15.944], [5.367, 3.828, 16.285], [1.549, 7.696, 16.321], [1.581, 3.837, 16.041], [5.318, 5.514, 18.574], [5.52, 2.102, 18.663], [1.762, 5.912, 18.521], [1.523, 1.671, 18.72], [7.063, 7.577, 18.332], [7.659, 3.931, 18.504], [3.79, 7.799, 18.088], [3.262, 3.647, 18.139], [7.484, 6.043, 20.644], [7.422, 1.162, 20.85], [3.558, 5.034, 20.716], [3.586, 2.276, 20.736], [5.005, 7.498, 20.671], [6.019, 3.685, 20.904], [2.27, 7.544, 20.744], [1.139, 3.571, 21.009]]}}], "notes_on_the_results": {"notes": ["in all of its cells the two crystals have mixed, so the interface isn't abrupt: the barrier there is that of the mixed layer found, and not of the contact's own crystal and face, and the interface energy includes the heat of that reaction, as far as this thin cell and short search let it go", "the search could add or remove atoms at the chemical potentials given, as if from a reservoir, and the interface energy includes what that gained; had the two crystals been their only source, with pure elements left over, the same cells would give −0.35 J/m², or less if those elements reacted in turn"]}, "run_times": ["structure search with the learned potential PET-MAD, 5 runs (121 to 180 atoms): 533 to 860 s each on 16 vCPUs (AMD EPYC, Intel Xeon).", "r²SCAN relaxation in our DFT code, 4 runs (121 to 180 atoms): 106 to 211 s each on 16 vCPUs (AMD EPYC).", "r²SCAN single point in our DFT code (180 atoms): 614 s on 16 vCPUs (AMD EPYC).", "r²SCAN single point in our DFT code, 3 runs (121 to 160 atoms): 283 to 483 s each on 16 vCPUs (Intel Xeon)."]}